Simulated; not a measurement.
{"formula": "Sr2Ir3ZnGe4", "space_group": "P-4m2", "property": "relaxed structure and formation energy", "method": {"name": "r²SCAN", "program": "dft", "known_error": "On alloys and other crystals with few anions or none in our tests, it missed measured formation enthalpies by 0.05 eV per atom and volumes by 1.5% on average. Its competing phases and elements may have used any of our builds. Put on one zero, their energies agreed within 0.13 meV per atom in nine of ten, but about one magnetic run in fifty ended in another state."}, "notes": ["A learned potential took the relaxation's first steps, and DFT finished it. No distortion of lower symmetry was looked for, except any that an order of spins or orbitals brings, so the crystal may be unstable against one.", "The values with spin–orbit coupling rest on a further run, with no atom moved. All the others leave it out.", "The hull is built from a list of measured and predicted phases of these elements, in the same method. Most of those were relaxed by a learned potential and then loosely by DFT, which in a few left the potential's cell as it was.", "In our tests the cohesive energies of 22 transition metals missed by 0.4 eV per atom on average, and a compound carries its elements' errors in proportion.", "The states at the Fermi level are averaged over about 0.1 eV.", "A label such as Ir1 counts that element's sites, in the structure's order.", "The formation energy is relative to fcc Sr (ferromagnetic in r²SCAN, unlike the real metal; the moments lower that metal by about 8 meV per Sr atom), fcc Ir, hcp Zn and diamond Ge.", "Our list of phases has no other structure of this formula, so none was compared."], "structure": {"cell": {"a": 4.308, "c": 10.317}, "sites": [["Sr", "2g", 0, 0.5, 0.2538], ["Ir", "1a", 0, 0, 0], ["Ir", "2g", 0, 0.5, 0.6226], ["Zn", "1b", 0.5, 0.5, 0], ["Ge", "1c", 0.5, 0.5, 0.5], ["Ge", "1d", 0, 0, 0.5], ["Ge", "2g", 0, 0.5, 0.8655]], "relaxed_in": "r²SCAN", "before_relaxation": {"source": "a calculated one from the Alexandria database", "space_group": "P-4m2", "cell": {"a": 4.356, "c": 10.368}, "sites": [["Sr", "2g", 0, 0.5, 0.2542], ["Ir", "1a", 0, 0, 0], ["Ir", "2g", 0, 0.5, 0.6221], ["Zn", "1b", 0.5, 0.5, 0], ["Ge", "1c", 0.5, 0.5, 0.5], ["Ge", "1d", 0, 0, 0.5], ["Ge", "2g", 0, 0.5, 0.8652]]}}, "values": {"formation_energy_eV_per_atom": -0.541, "energy_above_hull_meV_per_atom": 106, "cohesive_energy_eV_per_atom": 4.74, "band_gap_eV": 0.0, "states_at_fermi_level_per_eV_per_atom": 0.59, "unenhanced_sommerfeld_coefficient_mJ_per_K2_per_mol_of_atoms": 1.39, "density_g_per_cm3": 9.61, "volume_Å3_per_atom": 19.15, "magnetic_order": "none", "formation_energy_with_spin_orbit_eV_per_atom": -0.534, "band_gap_with_spin_orbit_eV": 0.0, "states_at_fermi_level_with_spin_orbit_per_eV_per_atom": 0.56, "dimensions_of_bonding": 3, "is_polar": false, "nearest_neighbours_Å": {"Ir–Ge": 2.5, "Zn–Ge": 2.56, "Sr–Ge": 3.29}, "neighbours": {"Sr": "8 Ge (4 at 3.29 and 4 at 3.33 Å), 6 Ir (4 at 3.30 and 2 at 3.39 Å) and 2 Zn at 3.39 Å", "Ir1": "4 Ge at 2.56 Å, 4 Zn at 3.05 Å and 4 Sr at 3.39 Å", "Ir2": "5 Ge (4 at 2.50 and 1 at 2.51 Å) and 4 Sr at 3.30 Å", "Zn": "4 Ge at 2.56 Å, 4 Ir at 3.05 Å and 4 Sr at 3.39 Å", "Ge1 and Ge2": "4 Ir at 2.50 Å, 4 Ge at 3.05 Å and 4 Sr at 3.33 Å", "Ge3": "3 Ir (1 at 2.51 and 2 at 2.56 Å), 2 Zn at 2.56 Å and 4 Sr at 3.29 Å"}, "shortest_distances_of_other_pairs_Å": {"Ir–Ir": 3.96}, "lowest_mixture_of_other_formulas": [{"formula": "SrIr2Ge2", "space_group": "I4/mmm", "share_of_atoms": 0.629, "formation_energy_eV_per_atom": -0.721, "structure_is_from": "the Materials Project"}, {"formula": "SrIrGe3", "space_group": "I4mm", "share_of_atoms": 0.186, "formation_energy_eV_per_atom": -0.576, "structure_is_from": "the Materials Project"}, {"formula": "SrZnGe", "space_group": "P6_3/mmc", "share_of_atoms": 0.111, "formation_energy_eV_per_atom": -0.63, "structure_is_by_analogy": true}, {"formula": "Ir2Zn11", "space_group": "I-43m", "share_of_atoms": 0.074, "formation_energy_eV_per_atom": -0.225, "structure_is_from": "the Materials Project"}], "energy_above_that_mixture_meV_per_atom": 106}, "notes_on_the_results": {"notes": ["No lower state came from starting with parallel or opposed spins."]}, "run_times": {"relaxation_and_ground_state": ["The learned potential PET-MAD, first guess at the structure, which DFT may not use (10 atoms): 10 s on 4 vCPUs (AMD EPYC).", "r²SCAN single point, 9 runs (10 atoms): from 12 s (200 k-points, light settings) to 39 s (192 k-points, spin-polarised, light settings) on 4 vCPUs, summing to 3.1 min.", "r²SCAN single point, 3 runs (20 atoms, spin-polarised, light settings): from 18 s (100 k-points) to 30 s (128 k-points) on 16 vCPUs, summing to 71 s.", "r²SCAN relaxation (10 atoms, 196 k-points, 5 steps): 43 s on 4 vCPUs (Intel Xeon).", "r²SCAN relaxation (10 atoms, 486 k-points, 5 steps): 24 s on 16 vCPUs (AMD EPYC).", "r²SCAN single point with band energies (10 atoms, 256 k-points, bands at 126 k-points): 11 s on 16 vCPUs (AMD EPYC).", "r²SCAN single point with density of states (10 atoms, 147 k-points, 1,176-point k-mesh for the density of states): 12 s on 16 vCPUs (AMD EPYC).", "r²SCAN+SOC single point with density of states (10 atoms, 147 k-points, 1,176-point k-mesh for the density of states): 31 s on 16 vCPUs (AMD EPYC).", "Together these used 56 vCPU-minutes."]}}